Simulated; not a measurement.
{"formula": "Sr4GaBi4", "space_group": "P4_2/nmc", "property": "optical response and colour of a metal", "method": {"name": "r²SCAN+rVV10", "program": "dft", "known_error": "In our tests on 21 metals, its reflectance near 633 nm missed the measured one by 4 percentage points in the median, but by 19 to 28 in copper, TiN and AuAl₂, and in an earlier test by 38 in VN."}, "notes": ["The spectrum is that of independent particles, without local fields or spin–orbit coupling. The free electrons' damping isn't calculated, but taken as 0.1 eV. The transitions between bands are smeared by 0.1 eV, and their lifetimes, which would smooth peaks and dips, are left out.", "A reflectance is a flat surface's at normal incidence, and the colour is that of its mirror reflection in daylight. They and ε are means over polarisations. The film is free-standing and has that mean ε, and the sunlight is AM1.5G. The sphere is far smaller than the wavelength, and a value for a range is a mean over photon energy.", "The lowest plasmon is taken as the first energy at which ε₁ rises through zero with an ε₂ under 2, or under 5 if that zero is sharp. The strongest peak of energy loss can lie far higher. Over 8 eV ε₁ often grazes zero, so the plasmon can be many eV wide, and another zero could have counted. Its energy hasn't been tested against measurement."], "values": {"unscreened_plasma_energy_of_free_electrons_eV": 1.84, "least_unscreened_plasma_energy_over_polarisations_eV": 1.76, "polarisation_of_plasmon_and_onset": "none, as they are those of the mean ε", "lowest_plasmon_eV": 11.93, "interband_onset_eV": null, "reflectance_percent": {"450 nm": 37, "550 nm": 36, "633 nm": 33, "650 nm": 32}, "permittivity_at_633_nm": {"ε1": 11, "ε2": 6.7}, "interband_ε2": {"0.5 eV": 17, "0.75 eV": 10, "1 eV": 6.3, "1.25 eV": 3.8, "1.5 eV": 4.7, "2 eV": 7.2, "3 eV": 11, "5 eV": 7.7}, "colour_CIELAB": {"L*": 66, "a*": 0, "b*": -2, "C*": 2}, "sunlight_absorbed_by_an_opaque_piece_percent": 67, "daylight_through_a_10_nm_film_percent": 41, "width_of_hyperbolic_range_eV": 0.0, "absorption_of_a_small_sphere_in_water_um2_per_um3": {"400 to 700 nm": 11, "700 to 1350 nm": 5.7}, "mean_interband_ε2_from_800_to_2500_nm": 8.2}, "structure": {"origin_choice": 2, "cell": {"a": 9.666, "c": 6.969}, "sites": [["Sr", "8g", 0.25, 0.0104, 0.5465], ["Ga", "2a", 0.75, 0.25, 0.75], ["Bi", "8g", 0.25, 0.5088, 0.0345]], "relaxed_in": "r²SCAN+rVV10", "starting_structure": "a calculated one from the Alexandria database"}, "ground_state": {"method": "r²SCAN+rVV10", "program": "dft", "energy_above_hull_meV_per_atom": 31, "magnetic_order": "none"}, "notes_on_the_results": {"notes": ["The free electrons' plasma energy is 1.84 eV (1.9 across c and 1.8 along c). The mean ε₁ first rises through zero at 0.42 eV, but with an ε₂ of 16 that is too damped to count as a plasmon. The lowest zero that is sharp, or has little loss, is the plasmon at 11.93 eV.", "Up to 8 eV, the mean ε₂ of the transitions between bands has local peaks of 19 at 0.6 eV and 12 at 2.9 eV. It is already over 1 at 0.3 eV, the lowest energy that is looked at, so no onset is given. A clear window, in which it stays under 1 just above the plasmon, is looked for only where the plasmon lies under 5 eV.", "Between 0.5 and 5 eV, a small sphere of it in water absorbs with its most prominent peak at 0.82 eV, where its cross-section for each volume is 8.5 μm² per μm³ and ε is −0.33 + 9.0i for the polarisation that absorbs most. By 5 eV that cross-section has risen further, to 62. The sphere's plasmon needs ε₁ near −3.5 and a small ε₂.", "From 4.56 eV to 4.81 eV, ε₁ is negative for one polarisation and positive for another, and that is the widest of several such stretches. But to count as hyperbolic it has to be larger in size than ε₂ in both, and no such range is 0.05 eV wide. Within that stretch it comes nearest at 4.68 eV, where ε is 0.34 + 8.1i across c and −0.54 + 9.4i along c.", "The remaining notes are on the crystal's structure and ground state.", "Spin–orbit coupling takes the ground state's density of states at the Fermi level from 0.44 to 0.33 per eV per atom."]}, "run_times": {"this_property": ["r²SCAN+rVV10 single point with independent-particle optics (18 atoms, 175 k-points, 325 bands, k·p interpolation between the k-points): 2.6 min on 16 vCPUs (Intel Xeon)."]}}